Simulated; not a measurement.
{"formula": "La2NI2F", "space_group": "Ibam", "property": "Bader charges", "method": {"name": "r²SCAN+rVV10, with Bader's analysis of the density", "program": "our DFT code", "known_error": "In our tests on over 100 crystals, our DFT code's and VASP's mean charges of an element differed by 0.01 e in the median, and by about 0.3 e at most, in perchlorates, where our DFT code's match a calculation with all the electrons."}, "notes": ["A Bader charge is not an oxidation state: in a salt it's usually smaller, and in an alloy it also counts how the atoms share the space.", "Our own script averages the atoms' charges, and gives any maximum of the density on a bond between two like atoms of a non-metal or metalloid to those atoms.", "The values leave out spin–orbit coupling.", "The remaining notes are on the crystal's structure and ground state.", "The gap of a halide in r²SCAN+rVV10 is typically 25 to 35% too narrow, by our tests.", "With spin–orbit coupling a gap in r²SCAN+rVV10 is usually too narrow, so it needn't be nearer the real one than the gap without."], "values": {"mean_charges_e": {"La": 1.96, "N": -1.66, "I": -0.71, "F": -0.84}, "mean_basin_volumes_Å3": {"La": 21.1, "N": 14.7, "I": 45.3, "F": 13.2}}, "structure": {"cell": {"a": 6.004, "b": 17.929, "c": 5.967}, "sites": [["La", "8j", 0.2168, 0.0688, 0], ["N", "4a", 0, 0, 0.25], ["I", "8j", 0.2403, 0.3313, 0], ["F", "4b", 0.5, 0, 0.25]], "relaxed_in": "r²SCAN+rVV10", "starting_structure": "a calculated one from the Alexandria database"}, "ground_state": {"method": "r²SCAN+rVV10", "program": "our DFT code", "energy_above_hull_meV_per_atom": 0, "magnetic_order": "none"}, "run_times": {"this_property": ["Our DFT code, r²SCAN+rVV10 single point with Bader charges (12 atoms, 144 k-points): 42 s on 4 vCPUs (Intel Xeon)."]}}